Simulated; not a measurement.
{"formula": "CaC2", "space_group": "I4/mmm", "property": "doping limits", "method": {"name": "r²SCAN supercells of the charged native defects, at one k-point, corrected for their size, and set against HSE06's band edges", "program": "VASP 6.6.1, with our DFT code for the band edges and the permittivity, and pydefect 0.10.1 for the correction", "known_error": "Where two crystals' limits differed by 0.75 eV or more, the one with the lower value had reached the higher measured carrier density in 26 of 26 p-type pairs, mostly against three oxides, and 36 of 47 n-type ones, and in wide gaps the limits can be too hopeful by 0.7 eV or more."}, "notes": ["The limits are from vacancies of Ca and C; the vacancy of a whole C₂ group; interstitial Ca and C; the antisites Ca on C and C on Ca. Net charges are in brackets, with any spin. The elements' usual charges are no guide here, so each is taken with its electrons paired at growing charges of both signs, up to one that is too great for it, and beyond 4 only as far as its ions' full charges lead. One that involves only Ca keeps its usual charge, though. Unpaired electrons are tried where one of those states has a level for them. A listed state needn't be the defect's stable one anywhere in the gap, and at a high charge may include carriers that the host traps beside it. A defect that rebuilds its bonds in a way that wasn't calculated may cost less, which would make a limit too hopeful. No group was calculated as an interstitial. The supercell has 48 atoms, and its images lie 10.0 Å apart. There, at one mean-value k-point, away from Γ, VASP relaxed 54 defect structures with PBEsol, and then, with r²SCAN, each defect's best at each charge that it held. A relaxation stops, often at its first step in the second functional, once it is predicted to gain under 4 meV more in the first or 8 meV in the second, and that gain is counted. One that runs out of steps may have up to 50 meV left. The size correction (after Kumagai and Oba) uses a static permittivity of 7.4 to 10.3 by axis.", "A limit is the Fermi level at which the first of these native defects costs nothing, and says nothing of whether a dopant dissolves or is shallow.", "The remaining notes are on the crystal's structure and ground state.", "The gap in r²SCAN is typically 20 to 30% too narrow, by our tests."], "caution": "Some of these results are doubtful; see the notes after them.", "values": {"host_band_gap_eV": 2.61, "p_type_limit_above_valence_band_eV": 2.58, "n_type_limit_below_conduction_band_eV": -1.5, "growth_for_these_limits": "the only one that competing phases leave"}, "structure": {"cell": {"a": 3.866, "c": 6.393}, "sites": [["Ca", "2a", 0, 0, 0], ["C", "4e", 0, 0, 0.4021]], "relaxed_in": "r²SCAN", "starting_structure": "a calculated one from the Materials Project"}, "ground_state": {"method": "r²SCAN", "program": "our DFT code", "energy_above_hull_meV_per_atom": 94, "magnetic_order": "none"}, "notes_on_the_results": {"notes": ["Aligned by the mean electrostatic potential, HSE06's valence-band top lies 0.65 eV below r²SCAN's, and its conduction-band bottom 0.29 eV above r²SCAN's, whose gap is 1.67 eV with the supercell's settings. The chemical potentials are bounded by the crystal's competing phases, calculated in our DFT code with r²SCAN at 0 K. Any lower form of its own formula is ignored. These energies put the crystal 94 meV per atom above its competing phases of other formulas, so it is taken as level with them, which narrows the chemical potentials' range or fixes them. No growth is in equilibrium with so unstable a crystal. Its own atoms' chemical potentials are on average 0.09 eV higher than those that are used, and one element's may be many times that, which could shift a limit either way.", "p-type limit: 2.58 eV, counted from the valence-band top into the gap. With the Fermi level there, the C₂ vacancy (2+) costs nothing. This is with chemical potentials, counted from the elements at 0 K, of −0.70 eV for Ca and 0.00 eV for C, in equilibrium with elemental C and solid Ca₂C₃ from our own calculations.", "In that growth, with the Fermi level at the valence-band top, the formation energies, in the order in which the donors would pin it, are −5.15 eV for the C₂ vacancy (2+), −3.43 eV for interstitial C (2+), −3.99 eV for interstitial C (4+), −0.27 eV for C on Ca (2+), −0.30 eV for C on Ca (3+, spin 1/2), 2.43 eV for the C vacancy (2+) and 1.25 eV for the C vacancy (+, spin 1/2). Where a defect costs more at a greater charge, by these energies it never takes that charge with the Fermi level in the gap. For the C vacancy (4+), interstitial Ca (2+), Ca on C (4+), Ca on C (6+) and C on Ca (4+) there is only a rough estimate from PBEsol, by which each would pin the Fermi level later. Around the C₂ vacancy (2+), its 6 nearest Ca (at first 2.73 to 3.20 Å away) move about 0.15 Å outwards, counted from where the group's middle was.", "n-type limit: −1.50 eV, counted from the conduction-band bottom into the gap, and so inside the band. Only with the Fermi level there would the C vacancy (4−) cost nothing. This is in the same growth.", "In that growth, with the Fermi level at the conduction-band bottom, the formation energies, in the order in which the acceptors would pin it, are 5.98 eV for the C vacancy (4−), 3.78 eV for the C vacancy (2−), 4.59 eV for C on Ca (2−), 10.08 eV for C on Ca (4−), 8.82 eV for C on Ca (3−, spin 1/2) and 4.92 eV for C on Ca (−, spin 1/2). Where a defect costs more at a greater charge, by these energies it never takes that charge with the Fermi level in the gap. For the Ca vacancy (2−) there is only a rough estimate from PBEsol, by which it would pin the Fermi level later. Around the C vacancy (4−), its nearest C (at first 1.25 Å away) moves about 0.3 Å inwards.", "HSE06 often falls short in a gap this wide. DD-RSH-CAM, a hybrid whose exact exchange follows the crystal's screening in r²SCAN, puts the band edges 3.9 eV apart, by our DFT code and without spin–orbit coupling. With its edges in place of HSE06's, the same defects would give a p-type limit of 3.38 eV and an n-type limit of −0.99 eV. In our tests on four oxides and nitrides, published n-type limits lay within about 0.2 eV of DD-RSH-CAM's, and three p-type ones between the two hybrids'.", "The C vacancy (3+), the C₂ vacancy (4+), the C₂ vacancy (3+) and interstitial C (3+) are left out, since each doesn't hold that charge here, and takes electrons from the valence band or from distant atoms. Ca on C (2+), the C vacancy (−), the C vacancy (3−), the C₂ vacancy (2−), the C₂ vacancy (−), interstitial C (2−), interstitial C (−), Ca on C (2−), Ca on C (−), C on Ca (6−) and C on Ca (5−) are left out, since each doesn't hold that charge here, and gives electrons to the conduction band or to distant atoms. Whether a defect holds a charge was tested only in PBEsol or r²SCAN, so a state that is left out might be held with the Fermi level between r²SCAN's band edge and HSE06's. The n-type limit lies beyond r²SCAN's own band edge, so such a state could pin the Fermi level sooner. A hole or an electron in a wide orbital that is made of a band's own states is taken to move with that band's edge from r²SCAN to HSE06. The formation energies above include that change, which is 0.58 eV for C on Ca (4−) and 0.29 eV for C on Ca (3−, spin 1/2). Far inside a band, a charge state that wasn't calculated can form first. So may one that the defect doesn't hold at the band's edge. Such a limit can therefore be too hopeful, by up to about 1 eV.", "Another form of this crystal is 4 meV per atom lower, so this one may be unstable to a distortion that this supercell can't hold."]}, "run_times": {"this_property": ["Our DFT code, r²SCAN single point (3 atoms, 200 k-points): 4 s on 4 vCPUs (AMD EPYC).", "Our DFT code, HSE06 single point with band energies (3 atoms, 6×6×6 k-mesh, bands at 3 k-points): 11 s on 16 vCPUs (AMD EPYC).", "Our DFT code, r²SCAN single point with band energies (3 atoms, 432 k-points, bands at 4 k-points): 4 s on 4 vCPUs (AMD EPYC).", "Our DFT code, r²SCAN DFPT Γ-point phonons, permittivity and Born charges with their ground state (3 atoms, 7×7×7 k-mesh, further k-points of its own for the field's response): 14 s on 4 vCPUs (AMD EPYC).", "pydefect, finite-size charge corrections, 68 runs: 2 to 3 s each on 4 vCPUs (AMD EPYC), summing to 2.6 min.", "Our DFT code, r²SCAN DFPT permittivity and Born charges with their ground state (3 atoms, 7×7×7 k-mesh, further k-points of its own for the field's response): 9 s on 4 vCPUs (AMD EPYC).", "Our DFT code, RPA@r²SCAN dielectric matrix at one q-point with its ground state (3 atoms, 2×2×2 k-mesh, 429 empty bands, 150 eV screening cutoff): 2 s on 4 vCPUs (Intel Xeon).", "Our DFT code, DD-RSH-CAM single point (3 atoms, 6×6×6 k-mesh): 9 s on 16 vCPUs (AMD EPYC).", "Our DFT code, DD-RSH-CAM's screened stand-in single point with band energies (3 atoms, 6×6×6 k-mesh, bands at 3 k-points): 14 s on 16 vCPUs (AMD EPYC).", "Its runs, timed or not, include those on the perfect crystal, and any on an element, but not those behind its hull of competing phases."]}}